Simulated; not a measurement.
{"formula": "Ca2GaGe3", "space_group": "Fmmm", "property": "plasma frequency and Fermi velocity", "method": {"name": "r²SCAN", "program": "The DFT code and BoltzTraP2 26.3.1", "known_error": "In our tests on 28 metals, its plasma frequencies missed the measured ones by 13% in the median and were mostly too high, most of all in the magnets Fe and FeSn, at 1.7 and 2.6 times the measured."}, "notes": ["BoltzTraP2 interpolated the bands from 331 irreducible k-points. The sums over the Fermi surface are at 300 K, without spin–orbit coupling. The plasma frequency is Drude's, unscreened. All electrons are taken to have one mean free path λ, which isn't calculated. Correlations that make electrons heavier are left out."], "values": {"plasma_frequency_eV": 4.81, "rms_fermi_velocity_1e5_m_per_s": 7.6, "resistivity_times_mean_free_path_1e-16_ohm_m2": 17.3, "lowest_plasma_frequency_eV": 2.77, "highest_plasma_frequency_eV": 6.66, "resistivity_times_mean_free_path_along_best_axis_1e-16_ohm_m2": 9.78, "resistivity_times_mean_free_path_along_worst_axis_1e-16_ohm_m2": 40.4}, "structure": {"cell": {"a": 8.115, "b": 8.61, "c": 15.727}, "sites": [["Ca", "8f", 0.25, 0.25, 0.25], ["Ca", "8h", 0, 0.2436, 0], ["Ga", "8i", 0, 0, 0.3331], ["Ge", "8i", 0, 0, 0.1747], ["Ge", "16n", 0.2501, 0, 0.083]], "relaxed_in": "r²SCAN", "starting_structure": "a calculated one from the Alexandria database"}, "ground_state": {"method": "r²SCAN", "program": "dft", "energy_above_hull_meV_per_atom": 115, "magnetic_order": "none"}, "notes_on_the_results": {"notes": ["The plasma frequency is 6.66 eV along c, 4.14 along a and 2.77 along b, with a root mean square of 4.81. On their own k-mesh, these sums have 0.35 states per eV and atom at the Fermi level.", "The resistivity times λ is 9.78 × 10⁻¹⁶ Ω m² along c, 21.7 along a and 40.4 along b, with a harmonic mean of 17.3."]}, "run_times": {"this_property": ["r²SCAN single point with band energies, 5 runs (12 atoms, 189 k-points): from 20 s (bands at 152 k-points) to 71 s (bands at 331 k-points) on 16 vCPUs (Intel Xeon), summing to 3.4 min.", "BoltzTraP2, band interpolation and Boltzmann transport, 3 runs (12 atoms): from 8 s (6 bands, 54 irreducible k-points) to 11 s (7 bands, 331 irreducible k-points) on 4 vCPUs (AMD EPYC), summing to 28 s.", "Together these used 57 vCPU-minutes."]}}